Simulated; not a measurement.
{"formula": "CsYVS4", "space_group": "P2_1/m", "property": "Bader charges", "method": {"name": "r²SCAN+rVV10, with Bader's analysis of the density", "program": "our DFT code", "known_error": "In our tests on over 100 crystals, our DFT code's and VASP's mean charges of an element differed by 0.01 e in the median, and by about 0.3 e at most, in perchlorates, where our DFT code's match a calculation with all the electrons."}, "notes": ["Sites are numbered by element in the order of the structure's list, and are given only where an element's atoms differ by 0.05 e or more.", "A Bader charge is not an oxidation state: in a salt it's usually smaller, and in an alloy it also counts how the atoms share the space.", "Our own script averages the atoms' charges, and gives any maximum of the density on a bond between two like atoms of a non-metal or metalloid to those atoms.", "The remaining notes are on the crystal's structure and ground state.", "Without a U, the gap in r²SCAN+rVV10 of a compound with moments on an open d shell can be several times too narrow.", "r²SCAN+rVV10 can choose the wrong magnetic order, or give one to a crystal that really has none."], "caution": "The crystal's structure or ground state is in some doubt; see the notes after the results.", "structure": {"cell": {"a": 6.483, "b": 6.72, "c": 9.313, "beta": 108.83}, "sites": [["Cs", "2e", 0.2518, 0.25, 0.4449], ["Y", "2e", 0.2888, 0.25, 0.9574], ["V", "2e", 0.7385, 0.25, 0.8426], ["S", "2e", 0.9261, 0.25, 0.6877], ["S", "2e", 0.9417, 0.25, 0.0755], ["S", "4f", 0.5046, 0.5022, 0.1926]], "relaxed_in": "r²SCAN+rVV10", "starting_structure": "a calculated one from the Alexandria database"}, "values": {"mean_charges_e": {"Cs": 0.84, "Y": 2.03, "V": 1.54, "S": -1.1}, "charges_of_unlike_sites_e": {"S1": -1.08, "S2": -1.04, "S3": -1.14}, "mean_basin_volumes_Å3": {"Cs": 38.1, "Y": 15.0, "V": 10.0, "S": 31.9}}, "ground_state": {"method": "r²SCAN+rVV10", "program": "our DFT code", "energy_above_hull_meV_per_atom": 65, "magnetic_order": "ferromagnetic", "kind_of_order_is_decided_in_this_method": false}, "notes_on_the_results": {"notes": ["The remaining notes are on the crystal's structure and ground state.", "The magnetic order is undecided, since the lowest states are too close to rank with confidence."]}, "run_times": {"this_property": ["Our DFT code, r²SCAN+rVV10 single point with Bader charges (14 atoms, 128 k-points, spin-polarised): 40 s on 16 vCPUs (Intel Xeon)."]}}